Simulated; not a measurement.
{"formula": "Cs5AgF6", "space_group": "C2/m", "property": "electric field gradients and quadrupole couplings", "method": {"name": "r²SCAN", "program": "dft", "known_error": "In our tests on 74 crystals, 83 quadrupole couplings of various elements lay typically 10% from the measured ones, and within 25% four times in five, though small ones can be far off."}, "notes": ["The gradients are for atoms at rest. Vzz is the tensor's principal value of largest size. A coupling is the size of eQVzz/h, for the isotope's tabulated quadrupole moment Q (Stone, IAEA, INDC(NDS)-0833, 2021). A site's number counts its element's sites in the structure's order.", "The remaining notes are on the crystal's structure and ground state.", "r²SCAN puts Cu's and Ag's filled d levels too high, so such a compound's gap is typically 1 to 2 eV too narrow, and can close."], "values": {"sites": {"Cs1": {"Vzz_1e21_V_per_m2": 20.3, "asymmetry": 0.01, "Vzz_axis": "at 89° to its shortest bond (to F)", "isotope": "133Cs", "quadrupole_coupling_size_MHz": 1.68, "highest_NQR_line_MHz": 0.361}, "Cs2": {"Vzz_1e21_V_per_m2": -8.06, "asymmetry": 0.32, "Vzz_axis": "at 23° to its shortest bond (to F)", "isotope": "133Cs", "quadrupole_coupling_size_MHz": 0.668, "highest_NQR_line_MHz": 0.142}, "Cs3": {"Vzz_1e21_V_per_m2": -6.8, "asymmetry": 0.55, "Vzz_axis": "at 23° to its shortest bond (to F)", "isotope": "133Cs", "quadrupole_coupling_size_MHz": 0.564, "highest_NQR_line_MHz": 0.117}, "Ag": {"Vzz_1e21_V_per_m2": -14.0, "asymmetry": 0.04}, "F1": {"Vzz_1e21_V_per_m2": 7.51, "asymmetry": 0.0}, "F2": {"Vzz_1e21_V_per_m2": 1.38, "asymmetry": 0.36}}}, "structure": {"cell": {"a": 7.176, "b": 12.595, "c": 7.128, "beta": 108.86}, "sites": [["Cs", "2a", 0, 0, 0], ["Cs", "4g", 0, 0.3402, 0], ["Cs", "4h", 0, 0.1734, 0.5], ["Ag", "2d", 0, 0.5, 0.5], ["F", "4i", 0.3047, 0, 0.6817], ["F", "8j", 0.2403, 0.1666, 0.2376]], "relaxed_in": "r²SCAN", "starting_structure": "a calculated one from the Alexandria database"}, "ground_state": {"method": "r²SCAN", "program": "dft", "energy_above_hull_meV_per_atom": 52, "magnetic_order": "none"}, "run_times": {"this_property": ["r²SCAN single point with electric field gradients (12 atoms, 135 k-points): 10 s on 4 vCPUs (AMD EPYC)."]}}